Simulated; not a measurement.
{"formula": "Y3Rh6Si5", "space_group": "Pmmn", "property": "relaxed structure and formation energy", "method": {"name": "r²SCAN", "program": "dft", "known_error": "On alloys and other crystals with few anions or none in our tests, it missed measured formation enthalpies by 0.05 eV per atom and volumes by 1.5% on average. Its competing phases and elements may have used any of our builds. Put on one zero, their energies agreed within 0.13 meV per atom in nine of ten, but about one magnetic run in fifty ended in another state."}, "notes": ["A learned potential took the relaxation's first steps, and DFT finished it. No distortion of lower symmetry was looked for, except any that an order of spins or orbitals brings, so the crystal may be unstable against one.", "The hull is built from a list of measured and predicted phases of these elements, in the same method. Most of those were relaxed by a learned potential and then loosely by DFT, which in a few left the potential's cell as it was.", "In our tests the cohesive energies of 22 transition metals missed by 0.4 eV per atom on average, and a compound carries its elements' errors in proportion.", "The states at the Fermi level are averaged over about 0.1 eV.", "A label such as Y1 counts that element's sites, in the structure's order.", "The formation energy is relative to hcp Y (ferromagnetic in r²SCAN, unlike the real metal; the moments lower that metal by about 40 meV per Y atom), fcc Rh and diamond Si.", "Our list of phases has no other structure of this formula, so none was compared."], "structure": {"origin_choice": 2, "cell": {"a": 3.971, "b": 12.292, "c": 9.625}, "sites": [["Y", "2a", 0.25, 0.25, 0.2441], ["Y", "4e", 0.25, 0.5918, 0.2461], ["Rh", "2b", 0.25, 0.75, 0.0111], ["Rh", "2b", 0.25, 0.75, 0.5207], ["Rh", "4e", 0.25, 0.0813, 0.4905], ["Rh", "4e", 0.25, 0.5481, 0.8993], ["Si", "2a", 0.25, 0.25, 0.6089], ["Si", "4e", 0.25, 0.1297, 0.9874], ["Si", "4e", 0.25, 0.5763, 0.6488]], "relaxed_in": "r²SCAN", "before_relaxation": {"source": "a calculated one from the Alexandria database", "space_group": "Pmmn", "origin_choice": 2, "cell": {"a": 3.981, "b": 12.414, "c": 9.645}, "sites": [["Y", "2a", 0.25, 0.25, 0.2429], ["Y", "4e", 0.25, 0.5908, 0.2483], ["Rh", "2b", 0.25, 0.75, 0.0139], ["Rh", "2b", 0.25, 0.75, 0.5194], ["Rh", "4e", 0.25, 0.0818, 0.492], ["Rh", "4e", 0.25, 0.5491, 0.8995], ["Si", "2a", 0.25, 0.25, 0.6143], ["Si", "4e", 0.25, 0.1292, 0.9858], ["Si", "4e", 0.25, 0.5773, 0.6487]]}}, "values": {"formation_energy_eV_per_atom": -1.105, "energy_above_hull_meV_per_atom": 61, "cohesive_energy_eV_per_atom": 5.99, "band_gap_eV": 0.0, "states_at_fermi_level_per_eV_per_atom": 0.37, "unenhanced_sommerfeld_coefficient_mJ_per_K2_per_mol_of_atoms": 0.87, "density_g_per_cm3": 7.24, "volume_Å3_per_atom": 16.78, "magnetic_order": "none", "dimensions_of_bonding": 3, "is_polar": false, "nearest_neighbours_Å": {"Rh–Si": 2.34, "Y–Si": 2.88, "Y–Rh": 2.98}, "neighbours": {"Y1": "6 Si (2 at 2.88 and 4 at 3.09 Å) and 10 Rh at 3.01 to 3.46 Å [1 more Si at 3.51 Å]", "Y2": "8 Rh at 2.98 to 3.38 Å and 6 Si (2 at 3.03, 2 at 3.04 and 2 at 3.11 Å) [1 more Si at 3.69 Å]", "Rh1": "4 Si at 2.48 Å, 2 Rh at 2.70 Å and 4 Y (2 at 2.98 and 2 at 3.16 Å)", "Rh2 and Rh3": "4 Si at 2.34 to 2.47 Å, 4 Rh at 2.82 to 2.87 Å and 4 Y at 3.01 to 3.28 Å", "Rh4": "4 Si (1 at 2.34, 1 at 2.44 and 2 at 2.48 Å), 3 Rh (1 at 2.70 and 2 at 3.02 Å) and 5 Y (2 at 2.98, 1 at 3.38 and 2 at 3.46 Å)", "Si1": "4 Rh (2 at 2.34 and 2 at 2.37 Å) and 4 Y at 3.11 Å [1 more Y at 3.51 Å]", "Si2": "5 Rh (1 at 2.34 and 4 at 2.48 Å), 3 Y (1 at 2.88 and 2 at 3.03 Å) and 1 Si at 2.96 Å", "Si3": "5 Rh at 2.40 to 2.47 Å and 4 Y (2 at 3.04 and 2 at 3.09 Å)"}, "shortest_distances_of_other_pairs_Å": {"Y–Y": 3.89}, "lowest_mixture_of_other_formulas": [{"formula": "YRh2Si2", "space_group": "I4/mmm", "share_of_atoms": 0.714, "formation_energy_eV_per_atom": -1.194, "structure_is_from": "the Materials Project"}, {"formula": "YRh2Si", "space_group": "Cmcm", "share_of_atoms": 0.286, "formation_energy_eV_per_atom": -1.097, "structure_is_by_analogy": true}], "energy_above_that_mixture_meV_per_atom": 61}, "notes_on_the_results": {"notes": ["No lower state came from starting with parallel or opposed spins."]}, "run_times": {"relaxation_and_ground_state": ["The learned potential PET-MAD, first guess at the structure, which DFT may not use (28 atoms): 14 s on 4 vCPUs (AMD EPYC).", "r²SCAN single point (28 atoms, 20 k-points, spin-polarised): 49 s on 4 vCPUs (Intel Xeon).", "r²SCAN single point, 11 runs: from 9 s (28 atoms, 72 k-points, spin-polarised, light settings) to 54 s (56 atoms, 36 k-points, spin-polarised, light settings) on 16 vCPUs, summing to 4.5 min.", "r²SCAN relaxation (28 atoms, 84 k-points, 7 steps): 55 s on 16 vCPUs (Intel Xeon).", "r²SCAN single point with band energies (28 atoms, 108 k-points, bands at 117 k-points): 57 s on 16 vCPUs (Intel Xeon).", "Together these used 1.8 vCPU-hours."]}}